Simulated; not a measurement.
{"formula": "Co2FeGa", "space_group": "Fm-3m", "property": "relaxed structure and ground state", "method": {"name": "PBE", "program": "VASP 6.6.1", "in_general": "The crystal is relaxed with density functional theory in VASP, a plane-wave PAW code, using PBE, a GGA functional, with spin. DFT starts from a learned potential's guess (PET-MAD or PET-OMat) where that lies near the starting structure, and from the starting structure too where the guess goes far. A few collinear magnetic orders are tried wherever a moment survives, and the relaxation keeps the starting symmetry unless such an order lowers it. All this is at 0 K, for perfectly ordered crystals, without zero-point energy, spin–orbit coupling, a Hubbard U or long-range dispersion forces. VASP gives the energies, forces and stresses, and our own optimiser moves the atoms and the cell, with the stress corrected for the finite cutoff."}, "structure": {"cell": {"a": 5.722}, "sites": [["Co", "8c", 0.25, 0.25, 0.25], ["Fe", "4a", 0, 0, 0], ["Ga", "4b", 0.5, 0.5, 0.5]], "relaxed_in": "PBE", "starting_structure": "a measured one from the Crystallography Open Database", "before_relaxation": {"space_group": "Fm-3m", "cell": {"a": 5.737}, "sites": [["Co", "8c", 0.25, 0.25, 0.25], ["Fe", "4a", 0, 0, 0], ["Ga", "4b", 0.5, 0.5, 0.5]]}}, "values": {"volume_Å3_per_atom": 11.71, "density_g_per_cm3": 8.63, "formation_energy_eV_per_atom": -0.222, "band_gap_eV": 0.0, "magnetic_order": "ferromagnetic", "net_spin_moment_μB_per_formula_unit": 5.03, "largest_atomic_spin_moment_μB": 2.78}, "measured": ["Measured at an unlisted temperature: a = 5.737 Å (Buschow et al., Journal of Magnetism and Magnetic Materials 38, 1, 1983; COD 1524168). The relaxed volume is 0.8% smaller."], "notes_on_the_results": {"notes": ["Relaxed Co₂FeGa: space group Fm-3m, 4 atoms in the primitive cell, 11.71 Å³ per atom, 8.63 g/cm³", "Neighbours: Co has 4 Fe at 2.48 Å, 4 Ga at 2.48 Å and 6 Co at 2.86 Å. Fe has 8 Co at 2.48 Å and 6 Ga at 2.86 Å. Ga has 8 Co at 2.48 Å and 6 Fe at 2.86 Å.", "Formation energy: −0.222 eV per atom, from ferromagnetic hcp Co (space group P6_3/mmc), ferromagnetic bcc Fe (space group Im-3m) and α-Ga (space group Cmce).", "Magnetism: ferromagnetic, with a net moment of 5.03 μB per formula unit (μ₀M = 1.251 T). The moments within atomic spheres, whose radii are about 0.4 of each atom's shortest bond and so grow with it, are Co 1.22, Fe 2.78, Ga −0.04 μB.", "This is the lowest state found from nine collinear starts. On the structure relaxed from parallel spins, rougher runs with fewer k-points give the states these energies in meV per Co or Fe atom, by the share of pairs that are opposed: parallel, 0; 1/4 of Co–Fe at 2.48 Å and 1/3 of Co–Co at 2.86 Å, +118; 1/4 of Co–Fe at 2.48 Å and half of Co–Co at 2.86 Å, +140. With each relaxed and with the full k-points, the best other state of short period lies 137 meV per Co or Fe atom higher. An order that turns over less often, as with two layers up and two down, or unevenly, as with one spin in four, lies closer to parallel spins, at +118 meV per Co or Fe atom in the rougher runs, but isn't counted as the best other state. The list leaves out further states, from +164 up.", "Band gap (PBE): none, so it is a metal. Its electrons could fill whole bands, but these overlap the next by at least 1.57 eV. The density of states at the Fermi level, averaged over about 0.1 eV, is 0.26 per eV per atom. Its spin polarisation is 68%, in favour of the majority spin."]}, "run_times": {"this_calculation": ["VASP, PBE single point, 11 runs: from 12 s (4 atoms, 8×8×8 k-mesh, light settings) to 3.5 min (4 atoms, 8×8×8 k-mesh, spin-polarised, light settings) on 16 vCPUs, summing to 15 min.", "VASP, PBE single point (16 atoms, 128 k-points, spin-polarised, light settings): 3.8 min on 32 vCPUs (AMD EPYC).", "The learned potential PET-OMat, finite-difference Hessian to precondition DFT's relaxation, 4 runs: from 9 s (8 atoms) to 13 s (4 atoms) on 4 vCPUs (AMD EPYC), summing to 46 s.", "VASP, PBE relaxation, 4 runs (spin-polarised): from 45 s (4 atoms, 432 k-points, 2 steps) to 2.9 min (8 atoms, 242 k-points, 3 steps) on 16 vCPUs, summing to 6.7 min.", "VASP, PBE single point with band energies (4 atoms, 13×13×13 k-mesh, bands at 96 k-points, spin-polarised): 82 s on 16 vCPUs (AMD EPYC).", "Together these used 8.3 vCPU-hours."]}}